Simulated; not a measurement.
{"formula": "SrLa2O4", "space_group": "Fd-3m", "property": "point defect", "of": {"defect": "interstitial H"}, "method": {"name": "r²SCAN supercell at one k-point, searched from several starting structures in PBEsol, corrected for its size, and set against HSE06's band edges", "program": "VASP 6.6.1, with our DFT code for the band edges and the permittivity, and pydefect 0.10.1 for the correction", "known_error": "Hydrogen's levels were 0.07 eV from measured ones on average in eight semiconductors, though in wide gaps it came out deep where a shallow state is also seen; formation energies were 0.5 eV off for Schottky and Frenkel pairs, nearly all in halides, and a like calculation of neutral oxygen vacancies was 0.8 eV off."}, "notes": ["Charges from +1 to −1 were calculated, in a supercell of 56 atoms whose images lie 10.3 Å apart. There, at one mean-value k-point, away from Γ, VASP relaxed ten defect structures with PBEsol, and then, with r²SCAN, the best at each charge that the defect held. A relaxation stops, often at its first step in the second functional, once it is predicted to gain under 4 meV more in the first or 8 meV in the second, and that gain is counted. One that runs out of steps may have up to 50 meV left. The size correction (after Kumagai and Oba) uses a static permittivity of 16.8.", "Only its likeliest places were calculated, so a lower one may have been missed. Only the nearest neighbours are listed, so longer bonds may be left out. HSE06 often makes so wide a gap too narrow, by a few tenths of an eV or, in the widest, by over 2 eV, so levels may lie further from one edge or both than is given, and one just inside the true gap may be missed. The edges' error also passes into the formation energies of charged states, and of those with a shallow or localised carrier.", "The remaining notes are on the crystal's structure and ground state.", "The gap in r²SCAN is typically 20 to 30% too narrow, by our tests."], "caution": "Some of these results are doubtful; see the notes after them.", "structure": {"origin_choice": 2, "cell": {"a": 10.321}, "sites": [["Sr", "8a", 0.125, 0.125, 0.125], ["La", "16d", 0.5, 0.5, 0.5], ["O", "32e", 0.264, 0.264, 0.264]], "relaxed_in": "r²SCAN", "starting_structure": "a calculated one from the Materials Project"}, "values": {"host_band_gap_eV": 5.14, "stable_charges": [1, -1], "transition_levels": [{"charges": "+1/-1", "above_valence_band_eV": 3.54, "below_conduction_band_eV": 1.61}], "formation_energy_with_fermi_level_at_valence_band_top_eV": {"+1": -1.88, "-1": 5.19}, "formation_energy_with_fermi_level_in_mid_gap_eV": 0.69, "growth_for_these_energies": {"favours_the_defect": "most", "chemical_potentials_from_elements_at_0_K_eV": {"H": -0.71}, "in_equilibrium_with": ["H₂ gas at 1000 K and 1 bar"]}}, "ground_state": {"method": "r²SCAN", "program": "our DFT code", "energy_above_hull_meV_per_atom": 72, "magnetic_order": "none"}, "notes_on_the_results": {"notes": ["Aligned by the mean electrostatic potential, HSE06's valence-band top lies 0.67 eV below r²SCAN's, and its conduction-band bottom 0.19 eV above r²SCAN's, whose gap is 4.28 eV with the supercell's settings. Unless it is said below, a deep level stays put while those edges move, so its depth changes by that edge's shift.", "The level (+1/−1) takes more than one electron at once (negative U), and there the charge 0 lies 0.49 eV higher with its electron self-trapped (and its self-interaction taken out).", "At a charge of +1, it has 1 O at 0.97 Å. At a charge of −1, it has 2 Sr at 2.31 to 2.59 Å, 3 O at 2.32 to 2.60 Å and 2 La at 2.47 Å.", "The following capture's numbers are only for information, and aren't settled, since one of its two states is never stable. At a charge of 0 the defect can capture a hole from the valence-band top, which frees 4.03 eV. The atoms then move, by 4.8 amu^½ Å in mass-weighted distance, and give 2.81 eV to phonons, so the emission peaks at 1.22 eV. Of that relaxation, 0.39 eV is the correction for the cell's size, mostly for the ions' polarisation beyond it. The motion and its forces are only those within the cell. By the forces that set off that motion, the phonons' mean energy is 127 meV, and so the Huang–Rhys factor is 22. That makes the band 1.40 eV wide at half its height in the cold, and 1.42 eV at 300 K. The two states' parabolas cross 0.13 eV up, which is the classical barrier to capture without light. Any error in HSE06's gap passes into these energies. This capture is at the level (+1/0), 4.03 eV above the valence-band top and 1.11 eV below the conduction-band bottom. That isn't among the levels above, since the state at a charge of 0 misses being stable by 0.49 eV where it comes nearest. In that state the electron traps itself. 43% of its orbital is on one O, with 22% on one H and 13% in all on two more O nearby. The first O's bond to H, of 0.97 Å, lengthens by 0.44 Å, its bond to Sr, of 2.55 Å, shortens by 0.03 Å, and its 3 bonds to La, of 2.65 to 2.80 Å, shorten by between 0.05 and 0.36 Å. The O moves 0.42 Å relative to those neighbours.", "Much of the conduction-band bottom lies on La, whose 4f levels r²SCAN misplaces, so the defect's levels are less sure than usual.", "With the Fermi level at the valence-band top, the formation energy is 2.15 eV at a charge of 0. By these runs that charge is never stable.", "H₂ is taken as no richer than at 1000 K and 1 bar, and all else is at 0 K. Steam and hydrogen's other gaseous compounds are counted only as solids at 0 K, so in a crystal that hydrogen reduces easily the true formation energy is higher. With the Fermi level less than 1.88 eV above the valence-band top its energy is below zero, so it would form until it had pushed the Fermi level back.", "The remaining notes are on the crystal's structure and ground state.", "Another structure of this formula, one from the Materials Project in space group Pnma, lies 30 meV per atom below the crystal."]}, "run_times": {"this_property": ["Our DFT code, r²SCAN single point (14 atoms, 4×4×4 k-mesh): 8 s on 4 vCPUs (AMD EPYC).", "Our DFT code, HSE06 single point with band energies (14 atoms, 3×3×3 k-mesh, bands at 2 k-points): 36 s on 16 vCPUs (AMD EPYC).", "Our DFT code, r²SCAN single point with band energies (14 atoms, 4×4×4 k-mesh, bands at 4 k-points): 10 s on 4 vCPUs (AMD EPYC).", "Our DFT code, r²SCAN DFPT Γ-point phonons, permittivity and Born charges with their ground state (14 atoms, 4×4×4 k-mesh, further k-points of its own for the field's response): 31 s on 16 vCPUs (AMD EPYC).", "pydefect, finite-size charge corrections, 15 runs: 2 to 4 s each on 4 vCPUs (AMD EPYC), summing to 43 s.", "Its runs, timed or not, include those on the perfect crystal, and any on an element, but not those behind its hull of competing phases."]}}